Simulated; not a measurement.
{"formula": "NiRh2Cu", "space_group": "P4mm", "property": "electric field gradients and quadrupole couplings", "method": {"name": "r²SCAN", "program": "our DFT code", "known_error": "In our tests on 74 crystals, none a known magnet or with a U, 83 quadrupole couplings lay typically 10% from the measured ones, but small ones can be far off, and in four salts with nearly degenerate d orbitals Fe's Mössbauer splittings were mostly 1.6 to 3 times too large."}, "notes": ["The gradients are for atoms at rest. Vzz is the tensor's principal value of largest size. A coupling is the size of eQVzz/h, for the isotope's tabulated quadrupole moment Q (Stone, IAEA, INDC(NDS)-0833, 2021). A site's number counts its element's sites in the structure's order.", "The gradient at Ni is less sure than the known error says. In our repeats of gradients over 0.3 × 10²¹ V/m² that passed our other checks, our DFT code's and VASP's sizes differed by over a quarter at 17 of 48 sites of Ni and 12 of 44 of Ir, against 4% of all others.", "The gradients are those of the magnetic state, whose order, uneven filling of the orbitals or slight distortion can give a site a gradient or an asymmetry that the structure's symmetry forbids. Where it makes a site's atoms differ, the largest is given. An NQR line leaves out the hyperfine field of that order, which would split it.", "The remaining notes are on the crystal's structure and ground state.", "r²SCAN can give a metal moments that are too large, or that the real one lacks, and can choose the wrong order."], "caution": "Some of these results are doubtful; see the notes after them.", "structure": {"cell": {"a": 2.661, "c": 7.053}, "sites": [["Ni", "1a", 0, 0, 0], ["Rh", "1a", 0, 0, 0.4876], ["Rh", "1b", 0.5, 0.5, 0.753], ["Cu", "1b", 0.5, 0.5, 0.2294]], "relaxed_in": "r²SCAN", "starting_structure": "a calculated one from the Alexandria database"}, "values": {"sites": {"Ni": {"Vzz_1e21_V_per_m2": -1.46, "asymmetry": 0.0, "isotope": "61Ni", "quadrupole_coupling_size_MHz": 5.71, "highest_NQR_line_MHz": 2.85}, "Rh1": {"Vzz_1e21_V_per_m2": 0.0}, "Rh2": {"Vzz_1e21_V_per_m2": -1.32, "asymmetry": 0.0}, "Cu": {"Vzz_1e21_V_per_m2": 0.58, "asymmetry": 0.0, "Vzz_axis": "along c", "isotope": "63Cu", "quadrupole_coupling_size_MHz": 3.08, "highest_NQR_line_MHz": 1.54}}}, "ground_state": {"method": "r²SCAN", "program": "our DFT code", "energy_above_hull_meV_per_atom": 60, "magnetic_order": "ferromagnetic"}, "notes_on_the_results": {"notes": ["By Löwdin's projections, Cu's d orbitals hold 9.73 electrons, and dxy + dx²−y² − (dxz + dyz)/2 − dz² is +0.02, with z along the axis of Vzz. These counts move charge from anions to cations, so they compare only between sites with like neighbours, and to about 0.03 electron. A positive imbalance makes Vzz more positive, but uneven p orbitals, which aren't counted, often outweigh it.", "At Rh1, Vzz is under 0.005 in size, and is counted as zero.", "At Ni and Rh2, a coarser mesh of k-points may change the gradient by up to a quarter, or by 0.04 × 10²¹ V/m² where it is small."]}, "run_times": {"this_property": ["Our DFT code, r²SCAN single point with electric field gradients, 2 runs (4 atoms, spin-polarised): 87 s (7,744 k-points) and 3.2 min (19,404 k-points) on 16 vCPUs (Intel Xeon).", "Our DFT code, r²SCAN single point (4 atoms, 4,332 k-points, spin-polarised): 3.7 min on 4 vCPUs (Intel Xeon).", "Together these used 89 vCPU-minutes."]}}